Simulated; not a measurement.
{"formula": "Sr2InGa", "space_group": "P2_1/m", "property": "Bader charges", "method": {"name": "r²SCAN, with Bader's analysis of the density", "program": "our DFT code", "known_error": "In our tests on over 100 crystals, our DFT code's and VASP's mean charges of an element differed by 0.01 e in the median, and by about 0.3 e at most, in perchlorates, where our DFT code's match a calculation with all the electrons."}, "notes": ["A Bader charge is not an oxidation state: in a salt it's usually smaller, and in an alloy it also counts how the atoms share the space.", "Our own script averages the atoms' charges, and gives any maximum of the density on a bond between two like atoms of a non-metal or metalloid to those atoms.", "Electrons between the atoms, as in an electride, count as an atom's unless the density has a maximum there."], "caution": "The crystal's structure or ground state is in some doubt; see the notes after the results.", "values": {"mean_charges_e": {"Sr": 1.31, "In": -1.28, "Ga": -1.33}, "mean_basin_volumes_Å3": {"Sr": 23.4, "In": 45.8, "Ga": 40.9}}, "structure": {"cell": {"a": 6.686, "b": 4.707, "c": 9.014, "beta": 109.81}, "sites": [["Sr", "2e", 0.2107, 0.25, 0.4336], ["Sr", "2e", 0.2158, 0.25, 0.9231], ["In", "2e", 0.6363, 0.25, 0.7824], ["Ga", "2e", 0.6341, 0.25, 0.2859]], "relaxed_in": "r²SCAN", "starting_structure": "a calculated one from the Alexandria database"}, "ground_state": {"method": "r²SCAN", "program": "our DFT code", "energy_above_hull_meV_per_atom": 22, "magnetic_order": "ferrimagnetic"}, "notes_on_the_results": {"notes": ["The remaining notes are on the crystal's structure and ground state.", "DFT often gives a metal weak moments that the real one lacks, so this one's may not be real."]}, "run_times": {"this_property": ["Our DFT code, r²SCAN single point with Bader charges, 2 runs (8 atoms, 336 k-points, spin-polarised): 51 to 53 s each on 16 vCPUs (AMD EPYC)."]}}